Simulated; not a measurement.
{"formula": "BaMgH4", "space_group": "Cmcm", "property": "phonon spectrum", "method": {"name": "harmonic phonons by finite displacements in r²SCAN", "program": "Our DFT code for the forces and phonopy 4.13 for the interpolation, with our own scripts for the force constants and sums", "known_error": "In our tests of r²SCAN, 11 of 136 crystals with a measured structure had an imaginary mode, and in 7 crystals whose lowest mode was at 20i to 73i cm⁻¹, VASP's lay within 9 cm⁻¹ of it."}, "notes": ["The force constants are from frozen waves at 6 distinct wavevectors, on a superlattice that is at least 8 Å across.", "The LO–TO splitting is from Born charges and ε∞ found by perturbation theory in our DFT code with r²SCAN.", "The optical frequencies at Γ are without the shift of the longitudinal modes.", "The zone's boundary is listed only where a wave doubles the cell.", "The dispersion's lines are in the reciprocal axes of the conventional cell, and run from Γ up to the wave that doubles the primitive cell. A point with * is interpolated, which is least sure for the lowest branches, and can make a real mode imaginary. At ζ = 0 the longitudinal modes have their shift for that direction. On a superlattice under 10 Å across, a low mode with * can be off by half or more, as one was in our test of HfVGe.", "A negative frequency is an imaginary one.", "Wavevectors q are in the reciprocal axes of the conventional cell. After ≡ comes the shortest equivalent one.", "The remaining notes are on the crystal's structure and ground state.", "The gap in r²SCAN is typically 20 to 30% too narrow, by our tests."], "caution": "Some of these results are doubtful; see the notes after them.", "values": {"has_imaginary_modes": null, "highest_frequency_cm-1": 1488, "optical_frequencies_at_gamma_cm-1": [-11, 74, 80, 81, 148, 156, 177, 249, 265, 297, 408, 548, 579, 625, 637, 688, 707, 709, 710, 720, 723, 799, 852, 916, 954, 1021, 1048, 1066, 1140, 1237, 1260, 1354, 1476], "highest_longitudinal_frequency_at_gamma_cm-1": 1488, "frequencies_at_zone_boundary_cm-1": {"q = (1, 0, 0) ≡ (0, 1, 0)": [53, 53, 55, 58, 77, 85, 86, 153, 172, 175, 246, 269, 328, 417, 550, 598, 637, 664, 676, 684, 706, 719, 742, 815, 842, 852, 930, 1010, 1011, 1056, 1102, 1110, 1252, 1286, 1352, 1488], "q = (1/2, 1/2, 1/2)": [61, 61, 71, 71, 94, 94, 212, 212, 224, 224, 266, 266, 396, 396, 499, 499, 620, 620, 744, 744, 763, 763, 822, 822, 850, 850, 931, 931, 994, 994, 1156, 1156, 1217, 1217, 1429, 1429], "q = (0, 0, 1/2)": [62, 62, 74, 74, 102, 102, 162, 162, 188, 188, 236, 236, 471, 471, 488, 488, 640, 640, 701, 701, 736, 736, 828, 828, 846, 846, 938, 938, 1038, 1038, 1179, 1179, 1214, 1214, 1440, 1440], "q = (1/2, 1/2, 0)": [67, 68, 84, 88, 102, 124, 147, 190, 195, 242, 280, 293, 308, 335, 412, 594, 615, 631, 726, 742, 759, 785, 789, 811, 823, 842, 931, 957, 1011, 1043, 1086, 1116, 1230, 1285, 1347, 1473], "q = (1, 0, 1/2) ≡ (0, 1, 1/2)": [70, 70, 75, 75, 109, 109, 162, 162, 197, 197, 240, 240, 489, 489, 503, 503, 643, 643, 701, 701, 715, 715, 825, 825, 858, 858, 938, 938, 1039, 1039, 1181, 1181, 1218, 1218, 1434, 1434]}, "dispersion_cm-1": {"(ζ, 0, 0)": {"ζ = 0": [-11, 0, 0, 0, 74, 80, 81, 152, 156, 177, 249, 265, 297, 548, 573, 579, 625, 637, 688, 709, 710, 720, 723, 799, 852, 916, 954, 958, 1021, 1066, 1097, 1140, 1237, 1260, 1354, 1476], "ζ = 1/2*": [66, 69, 84, 88, 102, 123, 148, 190, 195, 242, 280, 293, 309, 334, 413, 589, 621, 632, 722, 745, 759, 781, 789, 811, 827, 839, 924, 969, 1001, 1047, 1086, 1117, 1229, 1285, 1347, 1473], "ζ = 1": [53, 53, 55, 58, 77, 85, 86, 153, 172, 175, 246, 269, 328, 417, 550, 598, 637, 664, 676, 684, 706, 719, 742, 815, 842, 852, 930, 1010, 1011, 1056, 1102, 1110, 1252, 1286, 1352, 1488]}, "(0, ζ, 0)": {"ζ = 0": [-11, 0, 0, 0, 74, 80, 81, 148, 177, 188, 249, 265, 297, 408, 548, 603, 625, 688, 707, 709, 710, 720, 723, 799, 842, 852, 916, 1017, 1021, 1048, 1066, 1140, 1260, 1278, 1354, 1488], "ζ = 1/2*": [28, 32, 56, 57, 70, 73, 85, 150, 176, 181, 248, 267, 312, 412, 549, 599, 630, 676, 690, 695, 709, 719, 736, 808, 842, 852, 923, 1014, 1015, 1053, 1078, 1131, 1255, 1282, 1353, 1488], "ζ = 1": [53, 53, 55, 58, 77, 85, 86, 153, 172, 175, 246, 269, 328, 417, 550, 598, 637, 664, 676, 684, 706, 719, 742, 815, 842, 852, 930, 1010, 1011, 1056, 1102, 1110, 1252, 1286, 1352, 1488]}, "(0, 0, ζ)": {"ζ = 0": [0, 0, 0, 74, 80, 81, 134, 148, 156, 177, 249, 265, 297, 408, 548, 579, 637, 688, 698, 707, 710, 720, 723, 799, 852, 906, 916, 954, 1021, 1048, 1116, 1140, 1237, 1260, 1403, 1476], "ζ = 1/4*": [35, 51, 69, 76, 78, 92, 152, 164, 173, 192, 223, 259, 357, 433, 533, 551, 632, 668, 703, 711, 717, 725, 771, 808, 845, 891, 925, 948, 1027, 1046, 1139, 1157, 1227, 1246, 1414, 1466], "ζ = 1/2": [62, 62, 74, 74, 102, 102, 162, 162, 188, 188, 236, 236, 471, 471, 488, 488, 640, 640, 701, 701, 736, 736, 828, 828, 846, 846, 938, 938, 1038, 1038, 1179, 1179, 1214, 1214, 1440, 1440]}}, "density_of_states": {"bin_width_cm-1": 100, "percent_of_modes": [15, 9, 9, 2, 5, 3, 7, 11, 10, 6, 6, 5, 6, 2, 4], "percent_imaginary": "<0.1"}, "mean_frequency_cm-1": null, "zero_point_energy_meV_per_atom": null, "vibrational_entropy_J_per_K_mol_atoms": null, "isochoric_heat_capacity_J_per_K_mol_atoms": null}, "structure": {"cell": {"a": 4.17, "b": 13.681, "c": 5.68}, "sites": [["Ba", "4c", 0, 0.3629, 0.25], ["Mg", "4c", 0, 0.0961, 0.25], ["H", "4a", 0, 0, 0], ["H", "4c", 0, 0.5836, 0.25], ["H", "8f", 0, 0.1891, 0.0083]], "relaxed_in": "r²SCAN", "starting_structure": "a calculated one from the Materials Project"}, "ground_state": {"method": "r²SCAN", "program": "our DFT code", "energy_above_hull_meV_per_atom": 5, "magnetic_order": "none"}, "notes_on_the_results": {"notes": ["It isn't settled whether any mode is imaginary. The lowest calculated mode is 11i cm⁻¹ at Γ. That mode's stiffness is within the calculation's noise of zero. It has 57% of its kinetic energy on H and 34% on Mg. H moves furthest.", "The sums over the modes don't count as values, since they need every mode to be real, which is in doubt. With every imaginary mode taken as a real one of the same size, the sums over the zone give a mean frequency of 628 cm⁻¹, a zero-point energy of 116.7 meV per atom, and at 298 K an entropy of 15.0 and a heat capacity of 13.3 J/(K·mol of atoms). The lowest gap in the spectrum runs from 1186 to 1208 cm⁻¹."]}, "run_times": {"this_property": ["Our DFT code, r²SCAN single point, 15 runs (12 atoms, 128 k-points): 10 to 28 s each on 4 vCPUs (AMD EPYC), summing to 3.6 min.", "Our DFT code, r²SCAN single point, 41 runs (24 atoms, 64 k-points): 8 to 13 s each on 16 vCPUs, summing to 7.0 min.", "Our DFT code, r²SCAN DFPT permittivity and Born charges with their ground state (12 atoms, 72 k-points, further k-points of its own for the field's response): 12 s on 16 vCPUs (AMD EPYC).", "phonopy, phonon spectrum and thermal properties from given force constants (12 atoms): 5 s on 4 vCPUs (AMD EPYC).", "phonopy, phonon density of states from given force constants (12 atoms): 4 s on 4 vCPUs (AMD EPYC).", "phonopy, phonon dispersion from given force constants (12 atoms): 2 s on 4 vCPUs (AMD EPYC).", "Together these used 2.2 vCPU-hours."]}}